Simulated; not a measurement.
{"formula": "Sr2YRuO6", "space_group": "Fm-3m", "property": "band gap", "method": {"name": "HSE06, without phonons or spin–orbit coupling", "program": "dft", "known_error": "In our one test on a magnet of a 4d or 5d metal HSE06's gap was about 2 eV wider than the measured one, and in 44 magnetic insulators of 3d metals it missed by 0.7 eV on average."}, "notes": ["Whether the gap is direct is judged in the zone of the magnetic cell, which is twice as large as the crystal's primitive cell and folds its bands.", "The remaining notes are on the crystal's structure and ground state.", "r²SCAN can choose the wrong magnetic order, or give one to a crystal that really has none."], "caution": "The crystal's structure or ground state is in some doubt; see the notes after the results.", "values": {"band_gap_eV": 2.12, "gap_type": "indirect", "least_direct_gap_eV": 2.41}, "structure": {"cell": {"a": 8.223}, "sites": [["Sr", "8c", 0.25, 0.25, 0.25], ["Y", "4a", 0, 0, 0], ["Ru", "4b", 0.5, 0.5, 0.5], ["O", "24e", 0.265, 0, 0]], "relaxed_in": "r²SCAN", "starting_structure": "a guess, made by putting other elements into a known structure and scaling its cell"}, "ground_state": {"method": "r²SCAN", "program": "dft", "energy_above_hull_meV_per_atom": 38, "band_gap_eV": 0.84, "magnetic_order": "antiferromagnetic"}, "notes_on_the_results": {"notes": ["The remaining notes are on the crystal's structure and ground state.", "The crystal lies 38 meV per atom above another structure of this formula, one from the Materials Project in space group P2_1/c.", "The ground state leaves out spin–orbit coupling, which is strong on Ru, and can change or remove the moments, and with them the order and any gap."]}, "run_times": {"this_property": ["HSE06 single point with band energies (20 atoms, 32 k-points, bands at 1 k-point, spin-polarised): 21 s on 16 vCPUs (AMD EPYC)."]}}